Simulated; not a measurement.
{"formula": "YAlTe3", "space_group": "Ama2", "property": "second-order optical susceptibility", "method": {"name": "r²SCAN perturbation theory to third order, for the electrons at low frequency with the ions held, on the structure from r²SCAN+rVV10", "program": "The DFT code, with our own scripts for the figures over directions", "known_error": "In our tests on CdTe, ZnGeP₂, GaAs and ZnO, whose gaps in r²SCAN are under 1.5 eV, the largest entries were 1.2, 1.2, 1.35 and 3.2 times those measured with infrared light (ZnO's by Zu et al., arXiv:2304.14532), and a smaller entry was far rougher."}, "notes": ["The response has local fields but no excitons, and keeps r²SCAN's own gap, which is about 1.3 eV on its k-mesh, though a mesh can miss the band edges.", "d is half of χ⁽²⁾, in Voigt's notation with x, y and z along a, b and c. Symmetry, and Kleinman's at low frequency, gives the entries that aren't listed, and all change sign in the inverted crystal.", "A powder's d is Kurtz and Perry's root mean square over orientations, which ignores phase matching. The largest d is a size, without its sign.", "The values leave out spin–orbit coupling.", "The remaining notes are on the crystal's structure and ground state.", "The gap in r²SCAN+rVV10 is typically 20 to 30% too narrow, by our tests.", "With spin–orbit coupling a gap in r²SCAN+rVV10 is usually too narrow, so it needn't be nearer the real one than the gap without."], "caution": "The crystal's structure or ground state is in some doubt; see the notes after the results.", "structure": {"cell": {"a": 4.271, "b": 23.837, "c": 7.096}, "sites": [["Y", "4b", 0.25, 0.1685, 0], ["Al", "4b", 0.25, 0.3772, 0.0767], ["Te", "4b", 0.25, 0.0705, 0.7181], ["Te", "4b", 0.25, 0.2771, 0.24], ["Te", "4b", 0.25, 0.393, 0.7169]], "relaxed_in": "r²SCAN+rVV10", "starting_structure": "a calculated one from the Alexandria database"}, "values": {"powder_d_pm_per_V": 14.4, "largest_d_with_pump_and_harmonic_polarised_alike_pm_per_V": 27.6, "light_polarised_for_that_d": "along c", "d_pm_per_V": {"d33": -27.6, "d31": 17.7, "d32": 0.86}, "refractive_indices_for_light_polarised": {"along a": 2.698, "along b": 2.316, "along c": 2.708}, "miller_ratio_pm_per_V": 0.08}, "ground_state": {"method": "r²SCAN+rVV10", "program": "dft", "energy_above_hull_meV_per_atom": 38, "magnetic_order": "none"}, "notes_on_the_results": {"notes": ["Miller's ratio is the powder's d over the cube of the mean linear susceptibility. The run bounds its own numerical error at 0.10 pm/V in an entry of d.", "The remaining notes are on the crystal's structure and ground state.", "In a separate calculation of its elastic constants at 0 K, a strain lowered the structure's energy, so it came out mechanically unstable. These values are for it undistorted."]}, "run_times": {"this_property": ["r²SCAN DFPT Raman tensors and χ⁽²⁾ with their ground state (10 atoms, 32 k-points, 512-point k-mesh for the density and further k-points of its own for the field's response): 11 min on 16 vCPUs (Intel Xeon)."]}}